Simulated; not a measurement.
{"formula": "C10H9BrN2O3", "space_group": "P-1", "property": "refractive index and optical absorption", "method": {"name": "r²SCAN+rVV10 by independent particles, moved to HSE06's gap, without excitons, local fields, phonons or spin–orbit coupling", "program": "dft", "known_error": "In our tests on three crystals of molecules or rare-gas atoms the refractive index was 6 to 9% too high, partly because their relaxed cells are denser than the measured ones."}, "notes": ["Local fields, which are strong in a molecule or a molecular ion, would lower the index most along its bonds, and can halve the birefringence, though they hardly changed a carbonate's.", "The onsets rest on HSE06's gap, which is too narrow in such crystals, and leave out excitons, which lower a real edge and so take back much of that error, or reverse it. In our two tests, that gap lay 0.3 and 0.4 eV above the measured edge of absorption.", "Coordinates of k are in the reciprocal axes of the conventional cell.", "The remaining notes are on the crystal's structure and ground state.", "In a crystal of molecules, the gap in r²SCAN+rVV10 was typically 35 to 45% narrower than by G₀W₀ in our tests."], "values": {"refractive_index_at_long_wavelengths": 1.9, "electronic_permittivity": 3.74, "refractive_index_at_589_nm": 2.05, "refractive_index_at_589_nm_by_polarisation": {"at 17° from b": 1.57, "at 26° from a": 1.87, "at 26° from c": 2.71}, "birefringence_at_long_wavelengths": 0.811, "birefringence_at_589_nm": 1.148, "abbe_number": 5.4, "onset_of_direct_absorption_at_1_per_μm_eV": 2.88, "onset_above_band_gap_eV": 0.0, "onset_of_direct_absorption_at_10_per_μm_eV": 2.92, "direct_absorption_at_589_nm_per_μm": 0, "efficiency_of_an_ideal_solar_cell_0.5_μm_thick_by_direct_absorption_percent": 5.8}, "structure": {"cell": {"a": 6.954, "b": 6.807, "c": 11.019, "alpha": 77.06, "beta": 86.83, "gamma": 78.32}, "sites": [["C", "2i", 0.01, 0.2466, 0.0521], ["C", "2i", 0.0559, 0.7132, 0.7368], ["C", "2i", 0.0771, 0.2419, 0.1698], ["C", "2i", 0.0893, 0.7432, 0.3766], ["C", "2i", 0.1269, 0.1865, 0.6399], ["C", "2i", 0.1907, 0.7047, 0.9732], ["C", "2i", 0.2155, 0.17, 0.7596], ["C", "2i", 0.2551, 0.6635, 0.7629], ["C", "2i", 0.3232, 0.6596, 0.8801], ["C", "2i", 0.4305, 0.1083, 0.7756], ["H", "2i", 0.0023, 0.7202, 0.6451], ["H", "2i", 0.1182, 0.5813, 0.4254], ["H", "2i", 0.1408, 0.831, 0.4352], ["H", "2i", 0.1708, 0.7565, 0.2893], ["H", "2i", 0.2324, 0.1991, 0.1902], ["H", "2i", 0.2422, 0.7064, 0.0638], ["H", "2i", 0.296, 0.1533, 0.981], ["H", "2i", 0.4795, 0.6231, 0.898], ["H", "2i", 0.4381, 0.0764, 0.6097], ["O", "2i", 0.2315, 0.1444, 0.5501], ["O", "2i", 0.4662, 0.9453, 0.3199], ["O", "2i", 0.4892, 0.8954, 0.1271], ["N", "2i", 0.0914, 0.2135, 0.8493], ["N", "2i", 0.149, 0.2018, 0.9603], ["Br", "2i", 0.4413, 0.6016, 0.638]], "relaxed_in": "r²SCAN+rVV10", "starting_structure": "a measured one from the Crystallography Open Database"}, "ground_state": {"method": "r²SCAN+rVV10", "program": "dft", "energy_above_hull_meV_per_atom": 301, "magnetic_order": "none"}, "notes_on_the_results": {"notes": ["Every transition is moved up by 0.69 eV, which makes the least direct gap 2.88 eV, as in HSE06. That is also its band gap.", "The transition across r²SCAN+rVV10's least direct gap, at the zone-boundary point k = (0.5, 0.5, 0), is allowed: its Kane energy 2|p|²/m is 1.36 eV, as a mean over polarisations.", "Some polarisation reaches 1 per μm at 2.88 eV, and at 3.87 eV all of them do, a spread of 0.99 eV. The first polarisation lies at 30° from c and the last at 38° from b, 87° apart. In between, the strongest absorption falls back to 0.00 per μm, at 3.68 eV.", "Up to 10 eV, the mean ε₂, smoothed by 0.1 eV, has 7 peaks, of which the lowest in energy and the most prominent are 5.9 at 3.1 eV, 5.2 at 3.5 eV, 2.2 at 4.8 eV and 2.4 at 6.6 eV.", "The mean indices, the absorption, its onsets and the efficiency are from n and k averaged over the three principal polarisations, whose permittivities are the eigenvalues of the complex tensor. The electronic permittivity is the mean of those eigenvalues in the static limit, and so needn't be the mean index squared.", "Sunlight (AM1.5G) offers 2.5 mA/cm² above the band gap of 2.88 eV, of which a film 500 nm thick on a mirror, with no reflection at its front, absorbs 2.5. With only the radiative loss of a perfect absorber with that gap, a film's efficiency would be 5.8%.", "At photon energies where a polarisation has a negative ε₁ and an ε₂ under 0.05, it reflects light and hardly absorbs it, so its k counts as zero in the absorption, the onsets and the efficiency.", "The remaining notes are on the crystal's structure and ground state.", "Its volume ends 8% smaller than in the measured structure from which it began. The calculation leaves out thermal and zero-point expansion."]}, "run_times": {"this_property": ["HSE06 single point with band energies (50 atoms, 24 k-points, bands at 5 k-points): 46 s on 32 vCPUs (Intel Xeon).", "r²SCAN+rVV10 single point with independent-particle optics (50 atoms, 40 k-points, 205 bands, k·p interpolation between the k-points): 45 s on 16 vCPUs (Intel Xeon).", "r²SCAN+rVV10 single point with independent-particle optics (50 atoms, 40 k-points, 1 k-point for the optics, 65 empty bands): 31 s on 16 vCPUs (Intel Xeon).", "Together these used 45 vCPU-minutes."]}}